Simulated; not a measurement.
{"formula": "RbK3Pa2Se6", "space_group": "C2/m", "property": "band gap", "method": {"name": "HSE06, without phonons or spin–orbit coupling", "program": "dft", "known_error": "We have no test on such magnets, and in our tests on four magnetic dioxides of actinides HSE06 missed the measured gap by 0.3 eV on average."}, "notes": ["Whether the gap is direct is judged in the zone of the magnetic cell, which is twice as large as the crystal's primitive cell and folds its bands.", "Spin–orbit coupling, which is left out, splits a partly filled f shell, and may change this gap markedly.", "The remaining notes are on the crystal's structure and ground state.", "Few compounds of Pa have been made, so a missing competing phase is likelier than usual.", "A partly filled 5f shell has several states in r²SCAN, and a calculation can end in one that is up to 0.1 eV per atom above the lowest, with another gap and another ranking of the magnetic orders.", "r²SCAN puts the filled 5f levels of protactinium too high and the empty ones too low, so the real gap may be much wider than r²SCAN's.", "r²SCAN+rVV10 can choose the wrong magnetic order, or give one to a crystal that really has none."], "caution": "The crystal's structure or ground state is in some doubt; see the notes after the results.", "values": {"band_gap_eV": 2.2, "gap_type": "indirect, but nearly direct", "least_direct_gap_eV": 2.21, "band_gap_with_spin_orbit_eV": null}, "structure": {"cell": {"a": 19.578, "b": 4.349, "c": 9.291, "beta": 103.81}, "sites": [["Rb", "2a", 0, 0, 0], ["K", "2c", 0, 0, 0.5], ["K", "4i", 0.3461, 0, 0.1658], ["Pa", "4i", 0.333, 0, 0.6662], ["Se", "4i", 0.1774, 0, 0.1343], ["Se", "4i", 0.1772, 0, 0.5564], ["Se", "4i", 0.4753, 0, 0.7271]], "relaxed_in": "r²SCAN+rVV10", "starting_structure": "a calculated one from the Alexandria database"}, "ground_state": {"method": "r²SCAN+rVV10", "program": "dft", "energy_above_hull_meV_per_atom": 49, "band_gap_eV": 0.75, "band_gap_with_spin_orbit_eV": 0.59, "magnetic_order": "antiferromagnetic"}, "notes_on_the_results": {"notes": ["HSE06 with spin–orbit coupling isn't set up here for magnets. The change that the coupling makes in r²SCAN+rVV10 would leave a gap of 2.04 eV, but what it does to this partly filled shell there needn't hold in HSE06.", "The remaining notes are on the crystal's structure and ground state.", "The ground state's moments on protactinium are the spins alone, without the orbital moments that spin–orbit coupling brings. The real moments on protactinium, and their order, may be quite different, or they may vanish.", "The ground state's band edges weren't searched for again with spin–orbit coupling, so its gap with that may be too wide."]}, "run_times": {"this_property": ["HSE06 single point with band energies, 2 runs (24 atoms, 12 k-points, bands at 6 k-points, spin-polarised): 22 to 24 min each on 32 vCPUs (Intel Xeon).", "PBEsol+U single point, 2 runs (24 atoms, 6 k-points, spin-polarised): 25 s to 7.1 min each on 4 vCPUs (Intel Xeon).", "PBEsol+U search for the lowest filling of the orbitals (24 atoms, 6 k-points, spin-polarised, light settings): 17 min on 4 vCPUs (Intel Xeon).", "Together these used 26 vCPU-hours."]}}